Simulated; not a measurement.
{"formula": "Y2MnN3", "space_group": "Immm", "property": "magnetic ordering temperature, exchange couplings and magnons", "method": {"name": "r²SCAN linear response, with a classical Monte Carlo", "program": "The DFT code and UppASD 6.0.2", "known_error": "On insulators it came within a fifth of the measured ordering temperature for 10 of 16 in our first test, but within a quarter for only 3 of 11 in a second, where it gave 0.5 to 5 times the measured one."}, "notes": ["The spins are turned slightly, with all the electrons free to relax, and the energy is mapped on E = −Σ J e·e over pairs of unit vectors, so a positive J favours parallel spins.", "The response is on a k-mesh of 240 points, with 132 empty bands and a smearing of 0.05 eV.", "The Curie–Weiss temperature is much rougher than an ordering temperature, and can have the wrong sign where couplings compete.", "A coupling's neighbours are the number of such pairs that an atom of its first site has, on average.", "With the same couplings, quantum spins S would have mean-field and Curie–Weiss temperatures (S + 1)/S times as large as these classical ones.", "For Cr, Mn, Fe and Ni, r²SCAN's couplings are about 1.1 to 1.7 times too strong (judging by Alaei et al., arXiv:2504.15764). Classical spins order too low, which partly hides that in the temperature.", "The remaining notes are on the crystal's structure and ground state.", "r²SCAN can choose the wrong magnetic order, or give one to a crystal that really has none."], "caution": "Some of these results are doubtful; see the notes after them.", "values": {"neel_temperature_K": 474, "mean_field_temperature_K": 1100, "curie_weiss_temperature_K": -1160, "model_keeps_the_order": true, "magnon_bandwidth_meV": 167, "fastest_magnon_speed_km_per_s": 69, "mean_spins_with_what_they_induce_μB": {"Mn": 3.63}, "chief_couplings": [{"pair": "Mn–Mn", "distance_Å": 3.32, "neighbours": 2, "spins": "opposed", "J_meV": -64.2}, {"pair": "Mn–Mn", "distance_Å": 3.74, "neighbours": 2, "spins": "opposed", "J_meV": -82.8}, {"pair": "Mn–Mn", "distance_Å": 5.01, "neighbours": 4, "spins": "parallel", "J_meV": -6.8}, {"pair": "Mn–Mn", "distance_Å": 6.64, "neighbours": 2, "spins": "parallel", "J_meV": 6.7}, {"pair": "Mn–Mn", "distance_Å": 7.49, "neighbours": 2, "spins": "parallel", "J_meV": 3.1}, {"pair": "Mn–Mn", "distance_Å": 8.53, "neighbours": 8, "spins": "half opposed", "J_meV": -0.23}]}, "structure": {"cell": {"a": 3.322, "b": 3.743, "c": 12.404}, "sites": [["Y", "4i", 0, 0, 0.3484], ["Mn", "2a", 0, 0, 0], ["N", "2d", 0.5, 0, 0.5], ["N", "4i", 0, 0, 0.1618]], "relaxed_in": "r²SCAN", "starting_structure": "a guess, made by putting other elements into another crystal's structure, and relaxing or resizing it with learned potentials"}, "ground_state": {"method": "r²SCAN", "program": "dft", "energy_above_hull_meV_per_atom": 28, "magnetic_order": "antiferromagnetic"}, "notes_on_the_results": {"notes": ["In this calculation it is an insulator, with a gap of 0.19 eV. That is judged on a k-mesh, between whose points so narrow a gap may close.", "All of one atom's couplings add up to: Mn +283 meV. In such a sum each counts as positive where it favours this order. The model fades them out between 7 and 14 Å, and each sum is of the faded ones, though the chief couplings are given whole. In the model, parallel spins lie 291 meV per spin above this order, with the structure held.", "This order isn't quite stable in the model, but cooling it in UppASD finds nothing that is lower by a thousandth of its energy.", "In one direction its order has next to no stiffness, since its layers or chains are hardly coupled or since couplings cancel, and a lone layer or chain of such spins never quite orders. So the Monte Carlo's figure is only an estimate: the temperature at which the order spreads across the finite sample that was simulated, or across one of its layers. Whether and where the real crystal orders would depend on its anisotropy and on quantum fluctuations, which are left out.", "The magnons are from linear spin-wave theory without anisotropy. The long waves' speed in the slowest direction couldn't be settled.", "The remaining notes are on the crystal's structure and ground state.", "Calculated moments can open a gap as narrow as this crystal's in one that is really a metal, as r²SCAN's do in TaSe₂, though a real gap may also be wider."]}, "run_times": {"this_property": ["r²SCAN single point (12 atoms, 108 k-points, spin-polarised, light settings): 12 s on 4 vCPUs (AMD EPYC).", "r²SCAN single point with exchange couplings (12 atoms, 240 k-points, spin-polarised): 3.7 min on 16 vCPUs (AMD EPYC).", "UppASD, classical Heisenberg Monte Carlo temperature scan with the model's ground state and spin waves (2 spins and 148 couplings per cell, supercells of some thousands of spins): 43 s on 16 vCPUs (AMD EPYC).", "Together these used 72 vCPU-minutes."]}}